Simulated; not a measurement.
{"material": "amorphous Sb₅₄Se₄₆", "nominal_atomic_percent": {"Sb": 54.0, "Se": 46.0}, "how_its_cells_were_made": "A learned potential (a NEP) cooled 6 melts of about 100 atoms (starting temperature 1200 K) at 0.7 K/ps, under 0.3 GPa, and another, PET-MAD, annealed them. VASP, in r²SCAN+rVV10 without spin, then relaxed each glass's atoms and volume at 0 K. The melts were cooled under a load, which was chosen to bring six trial glasses near their measured densities. So fast a quench leaves more disorder than a real glass has, and the composition may really crystallise or unmix.", "cell": "Number 5 of 6. One cell's values scatter about the glass's.", "atoms_in_the_cell": {"Sb": 54, "Se": 46}, "structure": {"method": "A learned potential's quench, last relaxed in r²SCAN+rVV10 by our DFT code.", "cubic_cell_side_angstrom": 14.477, "positions_angstrom": {"Sb": [[14.21, 1.13, 5.16], [11.48, 2.55, 9.47], [9.63, 0.7, 8.17], [6.82, 11.61, 4.59], [11.98, 13.74, 7.23], [4.55, 2.62, 9.87], [13.48, 11.84, 3.59], [2.86, 2.35, 2.43], [2.92, 14.14, 11.82], [10.93, 5.93, 9.52], [7.46, 4.39, 7.1], [8.16, 4.28, 1.4], [0.9, 3.61, 4.08], [9.31, 8.29, 2.45], [12.37, 14.04, 11.6], [2.96, 12.38, 1.4], [6.46, 0.67, 1.0], [3.95, 5.93, 5.93], [4.81, 8.69, 2.83], [0.44, 11.9, 6.24], [12.46, 6.27, 13.15], [13.73, 9.85, 7.73], [0.86, 11.59, 13.96], [7.25, 13.51, 13.16], [6.79, 3.59, 11.68], [7.02, 11.17, 9.71], [4.36, 13.16, 4.79], [1.23, 13.2, 8.78], [12.75, 14.29, 1.04], [11.5, 11.35, 8.86], [8.34, 8.91, 8.24], [1.03, 2.96, 0.1], [14.48, 5.35, 7.31], [9.7, 6.34, 6.81], [2.09, 8.5, 9.43], [3.09, 10.79, 5.8], [9.94, 10.83, 12.67], [11.63, 8.63, 6.07], [5.91, 9.02, 5.6], [4.73, 13.85, 7.62], [10.23, 1.7, 13.86], [11.35, 4.81, 4.9], [13.61, 5.99, 1.38], [9.27, 2.45, 5.86], [0.57, 14.15, 2.81], [1.08, 4.16, 10.75], [8.74, 7.29, 13.07], [11.03, 13.16, 4.55], [14.45, 8.2, 12.26], [5.03, 2.13, 4.96], [1.19, 8.88, 0.36], [5.95, 6.63, 9.65], [4.03, 4.96, 2.09], [4.7, 11.0, 14.0]], "Se": [[13.43, 6.78, 9.21], [9.07, 12.43, 10.64], [5.94, 1.99, 7.6], [13.23, 3.45, 1.72], [4.61, 8.87, 9.77], [13.3, 11.74, 10.95], [10.81, 8.45, 14.37], [11.76, 1.14, 4.05], [2.57, 10.04, 3.16], [7.94, 7.51, 4.66], [9.01, 1.29, 1.63], [6.43, 10.66, 2.04], [9.74, 4.28, 13.79], [7.52, 1.0, 4.6], [9.38, 12.65, 0.0], [5.89, 6.09, 12.16], [2.8, 3.0, 12.28], [2.84, 11.44, 12.04], [1.58, 5.51, 0.33], [2.69, 3.61, 6.17], [3.39, 11.65, 8.55], [13.6, 3.9, 12.41], [3.58, 0.1, 14.29], [7.33, 6.8, 0.8], [3.72, 8.59, 14.19], [13.6, 1.02, 9.8], [13.43, 6.51, 5.17], [9.7, 10.47, 6.67], [1.91, 7.57, 6.97], [8.38, 4.13, 9.54], [5.27, 14.4, 10.8], [1.96, 6.64, 11.49], [10.55, 5.93, 2.56], [10.12, 8.35, 10.13], [2.18, 0.73, 7.56], [12.55, 3.33, 7.19], [14.15, 0.28, 13.34], [5.97, 3.07, 0.09], [3.98, 5.13, 8.96], [7.12, 12.53, 7.52], [5.89, 4.49, 4.09], [11.68, 9.36, 3.63], [2.66, 6.52, 3.72], [7.61, 9.61, 12.69], [12.69, 11.67, 0.98], [8.48, 1.08, 12.03]]}}, "density": {"method": "The volume that VASP's r²SCAN+rVV10 gave after the learned potential's quench.", "known_error": "It was about 4% under the measured density in 32 chalcogenide glasses and films.", "g_per_cm3": 5.59}, "thermal_conductivity": {"method": "Calculated by the harmonic theory of Allen and Feldman, in r²SCAN+rVV10 without spin, by our plane-wave PAW DFT code. That relaxed the cell's atoms again at its volume, to 0.003 eV/Å, and found its force constants by perturbation theory, at 300 eV and Γ. They were interpolated to 4×4×4 wavevectors. The long-ranged forces of the Born charges are left out in this cell, where the filled and empty levels at that k-point, which may be a defect's, lie within 0.5 eV, and the levels there are smeared by 0.05 eV. A mode's diffusivity sums its couplings to the others by the heat flux, and we gave that sum's delta function a Gaussian's standard deviation of 0.34 meV, which is four spacings of the lower half of the modes. The modes have Bose–Einstein statistics, and the structure is frozen at every temperature. Anharmonicity, the long free paths of sound waves, any electrons' heat and a film's interfaces are left out.", "known_error": "It usually reads low, and it failed its check on changes. For about 35 chalcogenide glasses and films at room temperature, it gave a median of about 0.75 of the measured value, and 0.6 to 1.15 for eight in ten. Most bulk selenides read about 0.7, as did Ge₂Sb₂Te₅, the best-measured film, while one laboratory's films and two Te-rich glasses mostly read high. It followed the changes among bulk Ge–Ga–Se glasses, but among like tellurides it did worse than assuming none. Other temperatures are unchecked, and many such glasses soften or crystallise below 600 K.", "cautions": ["Some of these results are doubtful; see the notes after them."], "at_300_k_w_per_m_k": 0.19, "along_x_y_and_z_at_300_k_w_per_m_k": [0.173, 0.19, 0.207], "by_temperature_w_per_m_k": {"100 K": 0.173, "150 K": 0.183, "200 K": 0.187, "250 K": 0.189, "300 K": 0.19, "400 K": 0.191, "500 K": 0.192, "600 K": 0.192}, "notes_on_the_results": {"cautions": ["In this cell, some interpolated modes away from Γ are imaginary, and are left out.", "In this cell, halving or doubling the Gaussian changes the value at 300 K by 12%.", "In this cell, halving or doubling the Gaussian changes the value at 100 K by 14%."]}}, "run_times": ["r²SCAN+rVV10 relaxation, perturbation theory and Allen–Feldman sums in our DFT code (100 atoms): 1,109 s on 16 vCPUs (AMD EPYC)."]}